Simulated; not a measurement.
{"formula": "In3AsP2", "space_group": "Cc", "property": "a calculation that gave no result", "of": {"calculation": "a switching path"}, "method": {"name": "a switching path, for the crystal as relaxed in r²SCAN+rVV10", "program": "The DFT code for the ground state"}, "caution": "The crystal's structure or ground state is in some doubt; see the notes after the results.", "structure": {"cell": {"a": 7.286, "b": 12.624, "c": 7.284, "beta": 109.45}, "sites": [["In", "4a", 0, 0.083, 0], ["In", "4a", 0.0097, 0.2459, 0.5008], ["In", "4a", 0.0118, 0.4124, 0.0086], ["As", "4a", 0.3821, 0.0842, 0.1275], ["P", "4a", 0.3819, 0.2517, 0.6285], ["P", "4a", 0.3825, 0.417, 0.1282]], "relaxed_in": "r²SCAN+rVV10", "starting_structure": "a calculated one from the Alexandria database"}, "ground_state": {"method": "r²SCAN+rVV10", "program": "dft", "energy_above_hull_meV_per_atom": 2, "magnetic_order": "none"}, "notes_on_the_results": {"notes": ["The polarisation would be the change from a reference, a non-polar structure halfway to the reversed crystal, and each one that DFT was given couldn't be relaxed, or changed too far as it relaxed. The search found only far references, which take a large shear, or a shift of over 1.2 Å for some atom or 0.56 Å as a root mean square. A real crystal may well not switch by so long a route. Of six far references that were found, DFT was given only the one that a learned potential, PET-OMat, chose after relaxing each itself. No value here is the potential's.", "The remaining notes are on the crystal's structure and ground state.", "At its size, the gap in r²SCAN+rVV10 is typically 20 to 40% too narrow, by our tests, and can be under half the real one."]}, "run_times": {"this_calculation": ["The learned potential PET-OMat, screening of polarisation-switching paths (12 atoms, 6 paths): 29 s on 4 vCPUs (AMD EPYC).", "r²SCAN+rVV10 relaxation, 3 runs (12 atoms): from 38 s (4×4×4 k-mesh, 18 steps) to 54 s (336 k-points, 6 steps) on 16 vCPUs (AMD EPYC), summing to 2.2 min.", "r²SCAN+rVV10 single point (12 atoms, 336 k-points): 20 s on 16 vCPUs (AMD EPYC).", "Together these used 42 vCPU-minutes."]}}